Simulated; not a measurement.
{"formula": "Ti3Ni4Sb4", "space_group": "I-42m", "property": "refractive index and optical absorption", "method": {"name": "r²SCAN by independent particles, moved to HSE06's gap, without excitons, local fields, phonons or spin–orbit coupling", "program": "dft", "known_error": "In our tests on 54 crystals with direct gaps over 1.2 eV, it missed the refractive index measured below the gap by 3% on average, while Abbe numbers were about a quarter too high, and absorption near the edge was often only half the measured."}, "notes": ["If p, d or f levels of Sb form a band edge, spin–orbit coupling mixes them, which can brighten a weak or forbidden transition, though not one that parity forbids.", "The onsets share the error of HSE06's gap. In our tests on eight compounds of Cr, Fe, Co or Ni without moments, HSE06's gap was always wider than the measured one, by 0.5 to 2.3 eV, about as much as it lay above plain r²SCAN's."], "caution": "The crystal's structure or ground state is in some doubt; see the notes after the results.", "structure": {"cell": {"a": 5.878, "c": 11.621}, "sites": [["Ti", "2a", 0, 0, 0], ["Ti", "4d", 0, 0.5, 0.25], ["Ni", "8i", 0.236, 0.236, 0.1295], ["Sb", "4c", 0, 0.5, 0], ["Sb", "4e", 0, 0, 0.2641]], "relaxed_in": "r²SCAN", "starting_structure": "a calculated one from the Open Quantum Materials Database"}, "values": {"refractive_index_at_long_wavelengths": 4.36, "electronic_permittivity": 19.0, "refractive_index_at_589_nm": 5.02, "refractive_index_at_589_nm_by_polarisation": {"across c": 5.29, "along c": 4.41}, "birefringence_at_long_wavelengths": 0.031, "birefringence_at_589_nm": 0.889, "abbe_number": null, "onset_of_direct_absorption_at_1_per_μm_eV": 1.31, "onset_above_band_gap_eV": 0.49, "onset_of_direct_absorption_at_10_per_μm_eV": 1.63, "direct_absorption_at_589_nm_per_μm": 65, "efficiency_of_an_ideal_solar_cell_0.5_μm_thick_by_direct_absorption_percent": 17.7}, "ground_state": {"method": "r²SCAN", "program": "dft", "energy_above_hull_meV_per_atom": 0, "magnetic_order": "none"}, "notes_on_the_results": {"notes": ["Every transition is moved up by 0.20 eV, which makes the least direct gap 1.21 eV, as in HSE06. The band gap in HSE06 is 0.82 eV, and without phonons nothing is absorbed between the two.", "The transition across r²SCAN's least direct gap, at Γ, is weak: its Kane energy 2|p|²/m is 0.03 eV, as a mean over polarisations (0.04 across c and 0.00 along c). That is summed over the 3 transitions within about 0.03 eV of the lowest. The first transition at that point whose mean Kane energy is 1 eV or more lies 1.56 eV higher.", "The polarisations' onsets lie close together: their spread, from where one reaches 1 per μm to where all do, is 0.05 eV.", "Up to 8 eV, the mean ε₂, smoothed, has peaks of 30 at 1.9 eV, 20 at 3.7 eV and 9.4 at 5.9 eV.", "Light of 589 nm lies above the direct gap, so the index there is the real part of a complex one, which we haven't tested and which can change fast with the wavelength. The mean index doesn't rise from 656 nm to 486, where it is 5.68 and 3.96, so it has no Abbe number.", "Sunlight (AM1.5G) offers 53.1 mA/cm² above the band gap of 0.82 eV, of which a film 500 nm thick on a mirror, with no reflection at its front, absorbs 36.3 by direct transitions. With only the radiative loss of a perfect absorber with that gap, a film's efficiency would be 17.7%. With so indirect a gap a real film also absorbs with a phonon's help, as silicon does, and could be far more efficient.", "The remaining notes are on the crystal's structure and ground state.", "Without spin–orbit coupling, a narrow gap in r²SCAN of a compound of Sb, Te, Hg or Tl can be too wide as well as too narrow."]}, "run_times": {"this_property": ["HSE06 single point with band energies (11 atoms, 75 k-points, bands at 5 k-points): 51 s on 16 vCPUs (AMD EPYC).", "r²SCAN single point with independent-particle optics, 2 runs (11 atoms, 144 k-points): 34 s (1 k-point for the optics, 51 empty bands) and 11 min (76 empty bands) on 4 vCPUs (AMD EPYC).", "Together these used 60 vCPU-minutes."]}}